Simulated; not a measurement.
{"formula": "YbNi2P2", "space_group": "I4/mmm", "property": "relaxed structure and formation energy", "method": {"name": "r²SCAN", "program": "dft", "known_error": "On compounds other than oxides and halides in our tests, it missed measured formation enthalpies by 0.06 eV per atom and volumes by 1.6% on average."}, "notes": ["A learned potential took the relaxation's first steps, and DFT finished it. No distortion of lower symmetry was looked for, except any that an order of spins or orbitals brings, so the crystal may be unstable against one.", "The values with spin–orbit coupling rest on a further run, with no atom moved. All the others leave it out.", "The hull is built from a list of measured and predicted phases of these elements, in the same method. Most of those were relaxed by a learned potential and then loosely by DFT, which in a few left the potential's cell as it was.", "In our tests the cohesive energies of 22 transition metals missed by 0.4 eV per atom on average, and a compound carries its elements' errors in proportion.", "The states at the Fermi level are averaged over about 0.1 eV.", "The formation energy is relative to fcc Yb, ferromagnetic fcc Ni and black P (measured enthalpies usually start from red P or else from white P, which lies higher).", "Our list of phases has no other structure of this formula, so none was compared.", "r²SCAN binds trivalent Yb too weakly, by about 0.6 eV for each Yb atom beyond its usual error, and divalent YbCl₂ by 0.4, in our tests against measurement. It also puts Yb's filled 4f levels too high, which narrows the gap of a compound of divalent Yb or closes it."], "caution": "Some of these results are doubtful; see the notes after them.", "structure": {"cell": {"a": 3.835, "c": 9.323}, "sites": [["Yb", "2a", 0, 0, 0], ["Ni", "4d", 0, 0.5, 0.25], ["P", "4e", 0, 0, 0.3775]], "relaxed_in": "r²SCAN", "before_relaxation": {"source": "a calculated one from the Materials Project", "space_group": "I4/mmm", "cell": {"a": 3.878, "c": 9.229}, "sites": [["Yb", "2a", 0, 0, 0], ["Ni", "4d", 0, 0.5, 0.25], ["P", "4e", 0, 0, 0.3777]]}}, "values": {"formation_energy_eV_per_atom": -1.036, "energy_above_hull_meV_per_atom": 0, "cohesive_energy_eV_per_atom": 4.66, "band_gap_eV": 0.0, "states_at_fermi_level_per_eV_per_atom": 0.54, "unenhanced_sommerfeld_coefficient_mJ_per_K2_per_mol_of_atoms": 1.28, "density_g_per_cm3": 8.54, "volume_Å3_per_atom": 13.71, "magnetic_order": "none", "formation_energy_with_spin_orbit_eV_per_atom": -1.046, "band_gap_with_spin_orbit_eV": 0.0, "states_at_fermi_level_with_spin_orbit_per_eV_per_atom": 0.8, "dimensions_of_bonding": 3, "is_polar": false, "nearest_neighbours_Å": {"Ni–P": 2.26, "Yb–P": 2.94}, "neighbours": {"Yb": "8 P at 2.94 Å and 8 Ni at 3.02 Å [2 more P at 3.52 Å]", "Ni": "4 P at 2.26 Å, 4 Ni at 2.71 Å and 4 Yb at 3.02 Å [NiP₄ tetrahedron, angles 106 to 116°]", "P": "4 Ni at 2.26 Å, 1 P at 2.28 Å and 4 Yb at 2.94 Å"}, "shortest_distances_of_other_pairs_Å": {"Yb–Yb": 3.83}, "lowest_mixture_of_other_formulas": [{"formula": "Yb2Ni3P4", "space_group": "P-4m2", "share_of_atoms": 0.6, "formation_energy_eV_per_atom": -1.049, "structure_is_by_analogy": true}, {"formula": "Yb6Ni20P13", "space_group": "P-6", "share_of_atoms": 0.371, "formation_energy_eV_per_atom": -0.905, "structure_is_by_analogy": true}, {"formula": "YbNiP", "space_group": "P6_3/mmc", "share_of_atoms": 0.029, "formation_energy_eV_per_atom": -1.178, "structure_is_by_analogy": true}], "energy_above_that_mixture_meV_per_atom": -37}, "measured": ["Measured at an unlisted temperature: a = 3.833 Å and c = 9.325 Å (Marchand and Jeitschko, Journal of Solid State Chemistry 24, 351, 1978; COD 1538727). The relaxed volume is 0.1% larger. Only the cell is compared, since that entry's coordinates are uncertain."], "notes_on_the_results": {"notes": ["Through its 8 P, Yb shares faces with 4 Yb, edges with 4 Yb and 8 Ni, and corners with 16 Ni. Through its 4 P, Ni shares edges with 4 Yb and 4 Ni, and corners with 8 Yb and 4 Ni (Ni–P–Ni 116°).", "The relaxed crystal is itself among the listed phases, one from the Materials Project, and the Materials Project or the COD lists a sample in its space group.", "No lower state came from starting with parallel or opposed spins.", "Spin–orbit coupling's change in the states at the Fermi level is so large that it may come from a sharp peak in the density of states, and is then unreliable."]}, "run_times": {"relaxation_and_ground_state": ["r²SCAN single point, 8 runs: from 6 s (5 atoms, 512 k-points, light settings) to 86 s (10 atoms, 256 k-points, spin-polarised, light settings) on 4 vCPUs (AMD EPYC), summing to 4.5 min.", "r²SCAN single point (10 atoms, 256 k-points, spin-polarised, light settings): 40 s on 16 vCPUs (AMD EPYC).", "r²SCAN relaxation (5 atoms, 576 k-points, 6 steps): 33 s on 4 vCPUs (AMD EPYC).", "r²SCAN single point with band energies (5 atoms, 600 k-points, bands at 284 k-points): 16 s on 4 vCPUs (AMD EPYC).", "r²SCAN single point with density of states (5 atoms, 256 k-points, 2,048-point k-mesh for the density of states): 11 s on 4 vCPUs (AMD EPYC).", "r²SCAN+SOC single point with density of states (5 atoms, 256 k-points, 2,048-point k-mesh for the density of states): 25 s on 16 vCPUs (Intel Xeon).", "Together these used 39 vCPU-minutes."]}}